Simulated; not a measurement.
{"formula": "La3YFe4O12", "space_group": "Pm", "property": "relaxed structure and formation energy", "method": {"name": "r²SCAN+U (U = 2.5 eV on Fe)", "program": "dft", "known_error": "On oxides and halides with a U in our tests, it missed measured formation enthalpies by 0.03 eV per atom and volumes by 1% on average. Its competing phases and elements may have used any of our builds. Put on one zero, their energies agreed within 0.13 meV per atom in nine of ten, but about one magnetic run in fifty ended in another state."}, "notes": ["A learned potential took the relaxation's first steps, and DFT finished it. No distortion of lower symmetry was looked for, except any that an order of spins or orbitals brings, so the crystal may be unstable against one.", "The hull is built from a list of measured and predicted phases of these elements, in the same method. Most of those were relaxed by a learned potential and then loosely by DFT, which in a few left the potential's cell as it was.", "The energies of the metals with a U, and of O₂, F₂ and Cl₂, each have a shift that is fitted to measured formation enthalpies.", "A label such as La1 counts that element's sites, in the structure's order.", "The formation energy is relative to double hcp La, hcp Y (ferromagnetic in r²SCAN, unlike the real metal; the moments lower that metal by about 40 meV per Y atom), Fe's fitted energy and O₂'s fitted energy.", "Our list of phases has no other structure of this formula, so none was compared.", "In our tests on oxides, the gap in r²SCAN with a U missed measured ones by 0.5 eV on average, and was about as often too wide as too narrow.", "r²SCAN+U can choose the wrong magnetic order, or give one to a crystal that really has none."], "structure": {"cell": {"a": 5.491, "b": 7.82, "c": 5.6, "beta": 90.28}, "sites": [["La", "1a", 0, 0, 0], ["La", "1a", 0.482, 0, 0.4927], ["La", "1b", 0.5008, 0.5, 0.5758], ["Y", "1b", 0.9776, 0.5, 0.0934], ["Fe", "2c", 0.4905, 0.2543, 0.0345], ["Fe", "2c", 0.9941, 0.2531, 0.539], ["O", "1a", 0.5683, 0, 0.0482], ["O", "1a", 0.9138, 0, 0.5571], ["O", "1b", 0.0713, 0.5, 0.497], ["O", "1b", 0.3842, 0.5, 0.0163], ["O", "2c", 0.2043, 0.2092, 0.2464], ["O", "2c", 0.2879, 0.21, 0.741], ["O", "2c", 0.7092, 0.2965, 0.3187], ["O", "2c", 0.7917, 0.305, 0.8344]], "relaxed_in": "r²SCAN+U (U = 2.5 eV on Fe)", "before_relaxation": {"source": "a guess, made by putting other elements into another crystal's structure, and relaxing or resizing it with learned potentials", "space_group": "Pm", "cell": {"a": 5.459, "b": 7.811, "c": 5.665, "beta": 90.15}, "sites": [["La", "1a", 0, 0, 0], ["La", "1a", 0.4793, 0, 0.493], ["La", "1b", 0.5012, 0.5, 0.5932], ["Y", "1b", 0.9741, 0.5, 0.1076], ["Fe", "2c", 0.4882, 0.2544, 0.0439], ["Fe", "2c", 0.9925, 0.2531, 0.5478], ["O", "1a", 0.569, 0, 0.0573], ["O", "1a", 0.9098, 0, 0.5671], ["O", "1b", 0.0732, 0.5, 0.5037], ["O", "1b", 0.3781, 0.5, 0.0215], ["O", "2c", 0.1964, 0.2073, 0.248], ["O", "2c", 0.2915, 0.2088, 0.743], ["O", "2c", 0.7015, 0.2985, 0.3314], ["O", "2c", 0.7956, 0.3066, 0.8474]]}}, "values": {"formation_energy_eV_per_atom": -2.842, "energy_above_hull_meV_per_atom": 12, "band_gap_eV": 2.68, "gap_is_direct": true, "least_direct_gap_eV": 2.68, "density_g_per_cm3": 6.36, "volume_Å3_per_atom": 12.02, "magnetic_order": "antiferromagnetic", "kind_of_order_is_decided_in_this_method": true, "net_moment_μB_per_formula_unit": 0.0, "dimensions_of_bonding": 3, "is_polar": true, "nearest_neighbours_Å": {"Fe–O": 1.99, "Y–O": 2.28, "La–O": 2.39}, "neighbours": {"La1": "10 O at 2.39 to 3.16 Å [2 more O at 3.34 Å]", "La2 and La3": "8 O at 2.40 to 2.81 Å [2 more O at 3.14 to 3.20 Å]", "Y": "8 O at 2.28 to 2.73 Å [2 more O at 3.28 to 3.38 Å]", "Fe1 and Fe2": "6 O at 1.99 to 2.04 Å [FeO₆ octahedron, angles 85 to 93°]", "O1": "2 Fe at 2.04 Å (155° apart) and 2 La at 2.39 and 2.54 Å", "O2": "2 Fe at 2.03 Å (154° apart) and 4 La (2 at 2.40 to 2.52 and 2 at 3.14 to 3.16 Å)", "O3 and O4": "2 Fe at 1.99 to 2.01 Å (146 to 152° apart), 1 Y at 2.28 to 2.32 Å and 1 La at 2.40 to 2.55 Å", "O5": "2 Fe at 2.01 and 2.04 Å (153° apart), 2 La at 2.41 and 2.62 Å and 1 Y at 2.73 Å", "O6": "2 Fe at 1.99 and 2.01 Å (151° apart) and 3 La (1 at 2.40, 1 at 2.71 and 1 at 2.72 Å)", "O7": "2 Fe at 2.02 Å (156° apart), 2 La at 2.44 and 2.81 Å and 1 Y at 2.51 Å", "O8": "2 Fe at 2.04 Å (149° apart), 1 Y at 2.34 Å and 2 La at 2.64 and 2.80 Å"}, "shortest_distances_of_other_pairs_Å": {"Y–Fe": 3.16, "La–Fe": 3.21, "La–Y": 3.77, "La–La": 3.81, "Fe–Fe": 3.84}, "lowest_mixture_of_other_formulas": [{"formula": "LaFeO3", "space_group": "Pnma", "share_of_atoms": 0.75, "formation_energy_eV_per_atom": -2.848, "structure_is_from": "the Materials Project"}, {"formula": "YFeO3", "space_group": "Pnma", "share_of_atoms": 0.25, "formation_energy_eV_per_atom": -2.871, "structure_is_from": "the Materials Project"}], "energy_above_that_mixture_meV_per_atom": 12}, "notes_on_the_results": {"notes": ["Through its 10 O, La1 shares faces with 1 La and 4 Fe, edges with 2 La, 2 Y and 4 Fe, and corners with 9 La. Through its 8 O, La2 shares faces with 1 La and 2 Fe, edges with 4 La and 4 Fe, and corners with 1 La, 4 Y and 2 Fe. Through its 8 O, La3 shares faces with 2 Fe, edges with 2 La, 2 Y and 4 Fe, and corners with 4 La, 2 Y and 2 Fe. Through its 8 O, Y shares faces with 2 Fe, edges with 4 La and 4 Fe, and corners with 6 La and 2 Fe. Through its 6 O, Fe1 shares faces with 3 La, edges with 1 La and 2 Y, and corners with 2 La and 6 Fe (Fe–O–Fe 146 to 156°). Through its 6 O, Fe2 shares faces with 1 La and 1 Y, edges with 5 La, and corners with 1 Y and 6 Fe (Fe–O–Fe 149 to 156°).", "The relaxed crystal is itself among the listed phases, one built by analogy with a form of Gd₃YFe₄O₁₂.", "Occupations of the d shells' natural orbitals, out of 1 for each spin, with U = 2.5 eV on Fe: Fe1, majority 1.00 × 3, 0.99 × 2 and minority 0.28 × 2, 0.10, 0.09 × 2; Fe2, majority 1.00 × 3, 0.99 × 2 and minority 0.28, 0.27, 0.10 × 2, 0.09.", "The band gap is direct, at the zone-boundary point k = (0.5, 0.5, 0). Here k is in the reciprocal axes of the conventional cell."]}, "run_times": {"relaxation_and_ground_state": ["The learned potential PET-OMat, first guess at the structure, which DFT may not use (20 atoms): 10 s on 4 vCPUs (Intel Xeon).", "r²SCAN+U single point, 6 runs (20 atoms): from 15 s (36 k-points, light settings) to 38 s (36 k-points, spin-polarised) on 4 vCPUs (AMD EPYC), summing to 2.5 min.", "r²SCAN+U single point, 34 runs (spin-polarised): from 12 s (20 atoms, 36 k-points, light settings) to 43 s (20 atoms, 150 k-points) on 16 vCPUs (AMD EPYC), summing to 10 min.", "r²SCAN+U relaxation, 2 runs (20 atoms, 36 k-points, spin-polarised, 5 steps): 17 to 22 s each on 16 vCPUs (AMD EPYC).", "r²SCAN+U single point with band energies, 2 runs (20 atoms, 150 k-points, spin-polarised): 58 s (bands at 75 k-points) and 76 s (bands at 145 k-points) on 16 vCPUs (AMD EPYC).", "Together these used 3.7 vCPU-hours."]}}